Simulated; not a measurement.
{"formula": "CdS", "space_group": "Fm-3m", "property": "band gap under pressure", "method": {"name": "r²SCAN, from cells of slightly less and more volume with the shape and atoms relaxed, at 0 K", "program": "dft", "known_error": "In our tests of r²SCAN on nine mostly stiff crystals without moments, the gap's dE/d ln V was on average 1.0 eV from the measured one and its dE/dP 7 meV per GPa, though a soft crystal's error per GPa can be many times that."}, "notes": ["The remaining notes are on the crystal's structure and ground state.", "A real form can lie above another if it is made at high pressure or temperature. DFT can also misrank two forms, as r²SCAN puts rutile above anatase, and hcp Co above bcc."], "caution": "Some of these results are doubtful; see the notes after them.", "values": {"gap_slope_with_pressure_meV_per_GPa": -0.4, "gap_slope_with_log_volume_eV": 0.03, "least_direct_gap_slope_with_log_volume_eV": -7.31, "hydrostatic_bulk_modulus_GPa": 82.5}, "measured": ["Measured on CdS (hexagonal, P63mc): bulk modulus 59 GPa (polycrystal, 293 K).", "Measured on CdS (wurtzite, P63mc): bulk modulus 62 GPa (298 K).", "Measured on CdS (P63mc): bulk modulus 61.5 GPa.", "Measured on CdS (wurtzite, P63mc): pressure slope of the gap 45 meV/GPa (direct gap).", "Measured on CdS (P63mc): pressure slope of the gap 45 meV/GPa (direct).", "Measured on CdS (P63mc): pressure slope of the gap 45 meV/GPa."], "structure": {"cell": {"a": 5.453}, "sites": [["Cd", "4a", 0, 0, 0], ["S", "4b", 0.5, 0.5, 0.5]], "relaxed_in": "r²SCAN", "starting_structure": "a calculated one from the Materials Project"}, "ground_state": {"method": "r²SCAN", "program": "dft", "energy_above_hull_meV_per_atom": 80, "band_gap_eV": 0.75, "magnetic_order": "none"}, "notes_on_the_results": {"notes": ["With 2% less and more volume (steps of 0.02 in ln V), and the shape and atoms relaxed, the pressure changes by +1.73 and −1.57 GPa, which is a bulk modulus of 82.5 GPa.", "The r²SCAN gap changes by −2 meV when squeezed and by 0 meV when stretched, so dE/d ln V is 0.03 eV and dE/dP is −0.4 meV per GPa. The two sides differ, so that slope is rough.", "The least direct gap changes by +148 meV when squeezed and by −144 meV when stretched, so its dE/d ln V is −7.31 eV and its dE/dP is 88.7 meV per GPa.", "A slope of under 1 eV in the volume is within the method's error, so even its sign is unsure.", "The remaining notes are on the crystal's structure and ground state.", "The crystal lies 80 meV per atom above another structure of this formula, a measured one (COD 1011054) in space group P6_3mc.", "At its size, the gap in r²SCAN is typically 20 to 40% too narrow, by our tests, and can be under half the real one."]}, "run_times": {"this_property": ["r²SCAN relaxation in a fixed cell, 3 runs (2 atoms, 1,024 k-points, 1 step): 2 s each on 4 vCPUs (AMD EPYC), summing to 6 s.", "r²SCAN single point with band energies, 3 runs (2 atoms, 8×8×8 k-mesh, bands at 32 k-points): 2 s each on 4 vCPUs (Intel Xeon), summing to 6 s.", "Together these used 48 vCPU-seconds."]}}